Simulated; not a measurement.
{"formula": "Ag2Ga3Al6", "space_group": "R-3m", "property": "plasma frequency and Fermi velocity", "method": {"name": "r²SCAN", "program": "The DFT code and BoltzTraP2 26.3.1", "known_error": "In our tests on 28 metals, its plasma frequencies missed the measured ones by 13% in the median and were mostly too high, most of all in the magnets Fe and FeSn, at 1.7 and 2.6 times the measured."}, "notes": ["BoltzTraP2 interpolated the bands from 2312 irreducible k-points. The sums over the Fermi surface are at 300 K, without spin–orbit coupling. The plasma frequency is Drude's, unscreened. All electrons are taken to have one mean free path λ, which isn't calculated. Correlations that make electrons heavier are left out."], "values": {"plasma_frequency_eV": 7.95, "rms_fermi_velocity_1e5_m_per_s": 10.5, "resistivity_times_mean_free_path_1e-16_ohm_m2": 8.92, "lowest_plasma_frequency_eV": 6.62, "highest_plasma_frequency_eV": 8.54, "resistivity_times_mean_free_path_along_best_axis_1e-16_ohm_m2": 7.78, "resistivity_times_mean_free_path_along_worst_axis_1e-16_ohm_m2": 12.6}, "structure": {"cell": {"a": 2.923, "c": 73.457}, "sites": [["Ag", "6c", 0, 0, 0.4549], ["Ga", "3a", 0, 0, 0], ["Ga", "6c", 0, 0, 0.2722], ["Al", "6c", 0, 0, 0.0915], ["Al", "6c", 0, 0, 0.1817], ["Al", "6c", 0, 0, 0.3641]], "relaxed_in": "r²SCAN", "starting_structure": "a calculated one from the Alexandria database"}, "ground_state": {"method": "r²SCAN", "program": "dft", "energy_above_hull_meV_per_atom": 56, "magnetic_order": "none"}, "notes_on_the_results": {"notes": ["The plasma frequency is 8.54 eV in the ab plane and 6.62 along c, with a root mean square of 7.95. On their own k-mesh, these sums have 0.36 states per eV and atom at the Fermi level.", "The resistivity times λ is 7.78 × 10⁻¹⁶ Ω m² in the ab plane and 12.6 along c, with a harmonic mean of 8.92."]}, "run_times": {"this_property": ["r²SCAN single point with band energies (11 atoms, 361 k-points, bands at 60 k-points): 13 s on 4 vCPUs (AMD EPYC).", "r²SCAN single point with band energies, 9 runs (11 atoms, 361 k-points): from 8 s (bands at 130 k-points) to 48 s (bands at 1,156 k-points) on 16 vCPUs, summing to 2.9 min.", "BoltzTraP2, band interpolation and Boltzmann transport, 5 runs (11 atoms, 10 bands): from 21 s (130 irreducible k-points) to 63 s (2,312 irreducible k-points) on 4 vCPUs (AMD EPYC), summing to 2.7 min.", "Together these used 58 vCPU-minutes."]}}